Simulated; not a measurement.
{"material": "amorphous Al₆₀Si₂₂Ti₁₈ oxide", "family": "silicate glasses and oxynitrides", "design": {"base": "Al", "second": "Si", "second_percent": 22, "third": "Ti", "third_percent": 18, "fourth": null, "fourth_percent": 0, "nitrogen": 0}, "nominal_atomic_percent": {"Al": 22.22, "O": 62.96, "Si": 8.15, "Ti": 6.67}, "method": "One cell of this glass, which learned potentials quenched from the melt and DFT then relaxed. One cell's values scatter about the glass's. Springs kept the hot anions from pairing. So fast a quench leaves more disorder than a real glass has, and the composition may really crystallise or unmix. VASP then calculated the cells in r²SCAN+rVV10 at one k-point, without spin. A learned potential proposes how the ions follow a strain or a field, and directions in which it slides are pinned. That can leave one cell's modulus a fifth too high. The moduli are Voigt's averages, an upper bound. Neighbours are counted within 1.32 times the cation's usual distance to its three nearest anions, and their means are over the cations. The mean bond length averages each kind of bond's median. The formation energy is from the elements' crystals and molecules, with no correction. The electrons' responses are plain r²SCAN's. The spectrum is of independent electrons on a finer mesh, with the empty bands raised by HSE06's shift. Tauc's line is fitted where α is 30,000 to 200,000 per cm, and no gap is given where it ends well below the cells' lowest transitions. The index is at 633 nm, from ε∞ in a finite field, with that spectrum's dispersion.", "check_against_measurements": {"summary": "Against measurements on dense films and bulk glasses of oxides and oxynitrides, this method's mean error, and its root-mean-square error in a change, were: density 1% low and 5% (45 cases); Young's modulus 18% low and 21% (29 cases); index 1% high and 3% (34 cases); dielectric constant κ 3% low and 37% (76 cases); Tauc gap 13% low and 23% (31 cases, and 1 with no value). Over amorphous materials of all sorts, they were 1% high and 2% for 50 bond lengths, and 1% high and 13% for 53 coordination numbers. No formation energy or thermal conductivity was compared.", "properties": {"density": {"bar": "met", "least_change_taken_as_resolved": "12%"}, "Young's modulus": {"bar": "missed, with an error in a change of 21% (23% among films), against a bar of 11% and 64% for predicting no change", "least_change_taken_as_resolved": "26%"}, "refractive index": {"bar": "missed, with an error in a change of 4.1% among films, against a bar of 3.5% and 19% for predicting no change", "least_change_taken_as_resolved": "7%"}, "dielectric constant κ": {"bar": "missed, with an error in a change of 37% (45% among films), against a bar of 15% and 90% for predicting no change", "least_change_taken_as_resolved": "45%"}, "Tauc gap": {"bar": "missed, with an error in a change of 23%, against a bar of 9% and 39% for predicting no change", "least_change_taken_as_resolved": "26%"}, "mean bond length": {"bar": "missed, with an error in a change of 2.7% among films, against a bar of 2% and 22% for predicting no change", "least_change_taken_as_resolved": "4%"}, "mean coordination number": {"bar": "missed, with an error in a change of 13% (15% among films), against a bar of 10% and 69% for predicting no change", "least_change_taken_as_resolved": "17%"}}}, "atoms_in_the_cell": {"Al": 22, "O": 63, "Si": 8, "Ti": 7}, "density_g_per_cm3": 3.009, "youngs_modulus_gpa": 108.041, "mean_coordination": 4.595, "mean_bond_length_angstrom": 1.8, "formation_energy_ev_per_atom": -3.153, "static_dielectric_constant": 8.561, "refractive_index": 1.739, "tauc_gap_ev": 4.665, "bulk_modulus_gpa": 81.12, "shear_modulus_gpa": 42.269, "electronic_dielectric_constant": 2.95, "hse06_gap_between_levels_at_gamma_ev": 4.183, "failures": [], "structure_from_the_learned_potential": {"cubic_cell_side_angstrom": 10.593, "positions_angstrom": {"Al": [[10.341, 9.234, 10.416], [1.176, 10.208, 7.044], [2.082, 9.267, 4.219], [7.207, 6.091, 6.634], [9.694, 4.205, 1.639], [0.716, 6.097, 0.348], [7.573, 2.609, 1.115], [5.243, 1.796, 4.5], [9.208, 6.986, 8.805], [10.355, 1.651, 0.091], [2.264, 7.08, 6.41], [1.86, 0.395, 1.857], [6.41, 8.457, 7.912], [10.501, 3.692, 4.655], [4.836, 1.333, 1.726], [7.341, 7.623, 4.016], [2.937, 1.161, 9.666], [5.445, 2.859, 9.599], [2.146, 8.428, 0.827], [5.663, 0.51, 7.618], [3.393, 9.438, 8.429], [4.667, 9.412, 3.077]], "O": [[0.836, 4.343, 1.021], [0.095, 1.053, 7.351], [8.031, 1.352, 2.223], [1.863, 6.801, 1.719], [6.095, 1.139, 5.972], [6.001, 2.028, 0.532], [3.688, 2.817, 9.519], [9.287, 3.27, 5.885], [8.455, 8.86, 4.358], [1.242, 5.831, 6.993], [10.064, 9.584, 6.367], [2.771, 9.316, 2.455], [3.501, 8.627, 10.118], [4.414, 0.341, 8.919], [7.807, 4.155, 2.035], [4.623, 2.766, 2.853], [6.176, 8.7, 9.639], [8.738, 6.43, 7.301], [3.611, 4.352, 1.13], [2.046, 0.034, 8.569], [10.34, 5.745, 9.33], [3.715, 2.038, 5.323], [8.074, 6.756, 10.282], [5.657, 8.12, 3.847], [0.872, 7.747, 10.312], [7.293, 10.105, 7.798], [2.83, 4.757, 3.61], [7.571, 6.979, 2.377], [2.049, 5.1, 9.41], [9.178, 2.958, 0.353], [6.238, 4.367, 9.99], [1.932, 7.431, 4.676], [5.108, 6.862, 0.48], [3.978, 6.757, 6.197], [5.24, 0.497, 3.243], [1.234, 9.945, 0.569], [1.846, 0.121, 5.504], [9.254, 8.653, 1.071], [9.514, 8.731, 8.817], [7.463, 5.937, 4.769], [4.872, 9.247, 7.282], [0.15, 5.29, 3.993], [0.397, 9.28, 3.794], [6.678, 7.84, 6.188], [5.218, 9.429, 1.398], [0.028, 1.062, 1.784], [6.785, 4.378, 6.884], [2.156, 1.277, 3.313], [3.314, 0.993, 0.889], [1.161, 2.728, 5.347], [6.112, 2.164, 8.164], [5.298, 5.241, 3.05], [3.796, 9.36, 4.713], [9.778, 6.025, 1.39], [9.675, 0.309, 9.788], [9.525, 0.705, 4.332], [6.607, 3.118, 4.562], [9.863, 3.052, 3.124], [1.39, 2.114, 10.221], [0.265, 3.569, 8.007], [2.168, 8.618, 7.257], [6.19, 6.623, 8.191], [8.562, 1.922, 7.754]], "Si": [[0.813, 5.054, 8.299], [4.058, 4.273, 2.673], [9.47, 1.436, 2.899], [2.247, 1.62, 4.878], [9.742, 9.693, 4.711], [8.634, 7.209, 1.233], [9.999, 2.5, 7.157], [5.054, 8.474, 0.149]], "Ti": [[2.361, 3.736, 10.588], [1.629, 6.097, 3.431], [4.871, 8.148, 5.613], [6.887, 4.653, 3.59], [7.155, 2.726, 6.59], [9.088, 10.453, 8.003], [6.304, 6.118, 9.925]]}}, "structure_relaxed_by_dft": {"cubic_cell_side_angstrom": 10.605, "positions_angstrom": {"Al": [[10.362, 9.249, 10.427], [1.176, 10.221, 7.068], [2.091, 9.293, 4.224], [7.224, 6.094, 6.635], [9.702, 4.207, 1.634], [0.722, 6.096, 0.357], [7.581, 2.61, 1.116], [5.246, 1.802, 4.501], [9.222, 6.997, 8.828], [10.374, 1.654, 0.087], [2.272, 7.088, 6.414], [1.866, 0.393, 1.854], [6.425, 8.457, 7.912], [10.512, 3.704, 4.658], [4.827, 1.358, 1.735], [7.343, 7.633, 4.04], [2.937, 1.165, 9.671], [5.449, 2.861, 9.616], [2.149, 8.43, 0.83], [5.679, 0.496, 7.634], [3.397, 9.445, 8.44], [4.676, 9.427, 3.073]], "O": [[0.835, 4.336, 1.012], [0.096, 1.059, 7.375], [8.045, 1.359, 2.229], [1.867, 6.805, 1.72], [6.096, 1.134, 5.979], [5.998, 2.039, 0.542], [3.693, 2.819, 9.529], [9.296, 3.268, 5.886], [8.46, 8.874, 4.377], [1.25, 5.841, 7.003], [10.075, 9.608, 6.383], [2.78, 9.316, 2.456], [3.507, 8.624, 10.126], [4.41, 0.343, 8.916], [7.813, 4.155, 2.034], [4.606, 2.78, 2.865], [6.177, 8.707, 9.637], [8.744, 6.468, 7.316], [3.613, 4.373, 1.128], [2.042, 0.023, 8.592], [10.348, 5.745, 9.347], [3.722, 2.047, 5.332], [8.088, 6.766, 10.296], [5.66, 8.134, 3.849], [0.869, 7.751, 10.326], [7.302, 10.104, 7.797], [2.828, 4.787, 3.614], [7.592, 6.991, 2.399], [2.053, 5.101, 9.418], [9.187, 2.951, 0.349], [6.255, 4.363, 9.98], [1.947, 7.454, 4.685], [5.133, 6.861, 0.473], [3.991, 6.778, 6.199], [5.237, 0.507, 3.24], [1.238, 9.951, 0.576], [1.859, 0.123, 5.533], [9.269, 8.663, 1.066], [9.547, 8.743, 8.828], [7.47, 5.943, 4.781], [4.88, 9.248, 7.299], [0.145, 5.311, 4.015], [0.401, 9.287, 3.818], [6.675, 7.844, 6.175], [5.226, 9.426, 1.397], [0.038, 1.073, 1.784], [6.797, 4.384, 6.88], [2.159, 1.237, 3.33], [3.313, 1.003, 0.888], [1.16, 2.729, 5.336], [6.117, 2.155, 8.183], [5.319, 5.25, 3.055], [3.806, 9.39, 4.714], [9.79, 6.025, 1.394], [9.691, 0.307, 9.803], [9.542, 0.709, 4.342], [6.597, 3.121, 4.566], [9.884, 3.062, 3.124], [1.393, 2.118, 10.214], [0.247, 3.58, 8.012], [2.177, 8.628, 7.264], [6.216, 6.626, 8.193], [8.558, 1.908, 7.75]], "Si": [[0.811, 5.061, 8.309], [4.061, 4.299, 2.677], [9.489, 1.442, 2.906], [2.253, 1.617, 4.889], [9.751, 9.707, 4.725], [8.645, 7.218, 1.241], [10.0, 2.5, 7.165], [5.065, 8.475, 0.144]], "Ti": [[2.364, 3.737, 10.597], [1.617, 6.125, 3.444], [4.869, 8.18, 5.614], [6.908, 4.653, 3.599], [7.14, 2.723, 6.604], [9.099, 10.459, 8.018], [6.322, 6.117, 9.926]]}}, "run_times": ["melt and quench on the learned potential PET-MAD-S 1.6 (with VASP's single points, to correct its pressure), 6 runs (97 to 100 atoms): 6,157 to 6,892 s each on 4 vCPUs (AMD EPYC).", "r²SCAN+rVV10 relaxation in VASP, 6 runs (97 to 100 atoms): 379 to 1,266 s each on 16 vCPUs (AMD EPYC).", "r²SCAN response to a field in VASP, 4 runs (97 to 100 atoms): 1,277 to 1,720 s each on 16 vCPUs (AMD EPYC, Intel Xeon).", "r²SCAN+rVV10 force constants in VASP, 4 runs (97 to 100 atoms): 704 to 968 s each on 16 vCPUs (AMD EPYC).", "r²SCAN+rVV10 elastic constants in VASP, 6 runs (97 to 100 atoms): 664 to 1,671 s each on 16 vCPUs (AMD EPYC).", "HSE06 levels in VASP, 4 runs (97 to 100 atoms): 122 to 237 s each on 16 vCPUs (AMD EPYC).", "r²SCAN optical spectrum in VASP, 4 runs (97 to 100 atoms): 384 to 660 s each on 16 vCPUs (AMD EPYC, Intel Xeon)."]}